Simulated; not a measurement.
{"material": "Ni₂Si on 4H-SiC(000-1)", "family": "contacts to silicon carbide", "design": {"semiconductor": "4H-SiC", "face": "(000-1)", "contact": "Ni2Si"}, "name": "Ni₂Si on 4H-SiC(000-1)", "semiconductor": "4H-SiC", "semiconductor_face": "(000-1)", "contact": "Ni2Si", "contact_structure": "Co₂Si type", "contact_space_group": "Pnma", "spin": "none, so any magnetic order is left out", "terminating_element": null, "segregated_element": null, "method": "Periodic cells of alternating semiconductor and contact, each with two interfaces and its own orientation of the contact, which takes the strain. The learned potential PET-MAD chose each cell's endings and arrangement. Our DFT code then relaxed all but the semiconductor's middle in r²SCAN (PAW, 480 eV). A barrier joins r²SCAN's Fermi level to the bulk's HSE06 band edges through the electrostatic potential in that middle, with spin–orbit coupling in the valence edge. It is the named face's, and the interface energy is the mean of that face's and the opposite one's. The interface energy is against the bulk semiconductor and the strained contact, whose strain energy is the learned potential's, at the chemical potentials given, which are in the middle of any range that is left free, and against the pure element for any added atoms. That with no reservoir has each cell at the potentials that favour it least, of those that the two crystals allow. A relaxation has settled once its forces are under 0.12 eV/Å and the next step promises under 0.03 eV, or once they are under 0.35 eV/Å and two steps have gained under 0.03 eV.", "check_against_measurements": {"summary": "This method failed its comparison with measurements on such contacts. Against 8 published barriers of cleanly laid or reacted contacts on bare 6H-SiC, it was 0.39 eV off (root mean square), and 0.18 eV too high on average. Seven more, on oxygen-covered 3C-SiC, were 0.71 eV too low. Over all 15, the difference between two contacts was 0.51 eV off, which is worse than the 0.41 eV of predicting none, and had the right sign in only 12 of 23 pairs that differ by 0.2 eV or more. Most compounds, and interface energies, are unchecked. The calculated gaps are 0.11 to 0.14 eV under the measured ones in Hara's thesis (Kyoto University). So these values are this method's, and aren't known to be a real contact's.", "properties": {}}, "notes": ["with one cell, the barrier is that of the arrangement found, and another search could give a different one", "on this polar face the barrier is rough, as the potential's slope in the semiconductor's middle is followed in a straight line to the face", "every interface is clean and at 0 K; the search lets the outer 3 to 4 Å of each crystal mix, which for a reactive metal can take up most or all of the contact, as that may be only 11 Å thick", "the search is short and can miss the lowest arrangement, and the barriers have no image lowering or band bending", "the k-mesh is shifted to leave out the zone's centre, so states at a band's very edge aren't sampled; a negative barrier means that the Fermi level lies in the band, and its size is rough", "VASP supplied the band edges' small steps from the k-mesh to the true extrema, and the spin–orbit shift", "the search could add or remove outer atoms, so the element that meets the contact needn't be the one that usually ends this face"], "electron_barrier_eV": 1.18, "hole_barrier_eV": 1.95, "hse06_band_gap_eV": 3.14, "interface_energy_J_per_m2": 1.91, "interface_energy_with_no_reservoir_J_per_m2": 2.24, "values_are": "means over the cells", "cells_without_a_result": 0, "barrier_standard_error_eV": 0.27, "barrier_standard_error_is": "from the 0.27 eV by which such a contact's cells usually scatter", "chemical_potentials_against_the_elements_eV": {"Si": -0.36, "C": -0.36, "Ni": -0.62}, "cells": [{"contact_face": "(011)", "contact_strains_percent": [0.9, -6.5], "area_angstrom2": 73.7, "formula": "C72Ni65Si113", "electron_barrier_eV": 1.18, "hole_barrier_eV": 1.95, "interface_energy_J_per_m2": 1.91, "rough_electron_barrier_at_the_opposite_face_eV": 1.51, "k_mesh": [4, 4, 1], "largest_force_eV_per_angstrom": 0.101, "relaxation_settled": true, "thickest_mixed_layer_angstrom": 0.0, "contact_atoms": 97, "contact_atoms_over_3.6_angstrom_from_the_semiconductors": 66, "structure_from_the_learned_potential": {"lattice_angstrom": [[9.227, 0.0, 0.0], [4.614, 7.991, 0.0], [-2.326, -2.697, 36.283]], "species": ["Ni", "Ni", "Ni", "Ni", "Ni", "Ni", "Ni", "Ni", "Ni", "Ni", "Si", "Si", "Si", "Si", "Si", "Si", "Ni", "Ni", "Ni", "Si", "Si", "Ni", "Ni", "Ni", "Ni", "Si", "Si", "Si", "Si", "Si", "Si", "Si", "Si", "Si", "C", "C", "C", "C", "C", "C", "C", "C", "C", "Si", "Si", "Si", "Si", "Si", "Si", "Si", "Si", "Si", "C", "C", "C", "C", "C", "C", "C", "C", "C", "Si", "Si", "Si", "Si", "Si", "Si", "Si", "Si", "Si", "C", "C", "C", "C", "C", "C", "C", "C", "C", "Si", "Si", "Si", "Si", "Si", "Si", "Si", "Si", "Si", "C", "C", "C", "C", "C", "C", "C", "C", "C", "Si", "Si", "Si", "Si", "Si", "Si", "Si", "Si", "Si", "C", "C", "C", "C", "C", "C", "C", "C", "C", "Si", "Si", "Si", "Si", "Si", "Si", "Si", "Si", "Si", "C", "C", "C", "C", "C", "C", "C", "C", "C", "Si", "Si", "Si", "Si", "Si", "Si", "Si", "Si", "Si", "C", "C", "C", "C", "C", "C", "C", "C", "C", "Si", "Si", "Si", "Si", "Si", "Si", "Si", "Si", "Si", "C", "C", "C", "C", "C", "C", "C", "C", "C", "Si", "Si", "Si", "Si", "Si", "Si", "Si", "Si", "Si", "Ni", "Ni", "Ni", "Ni", "Ni", "Ni", "Ni", "Ni", "Ni", "Ni", "Ni", "Ni", "Si", "Si", "Si", "Si", "Si", "Si", "Si", "Si", "Ni", "Ni", "Ni", "Ni", "Ni", "Ni", "Ni", "Ni", "Ni", "Ni", "Ni", "Ni", "Ni", "Ni", "Ni", "Ni", "Si", "Si", "Si", "Si", "Si", "Si", "Si", "Si", "Ni", "Ni", "Ni", "Ni", "Ni", "Ni", "Ni", "Ni", "Ni", "Ni", "Ni", "Ni", "Ni", "Ni", "Ni", "Ni", "Si", "Si", "Si", "Si", "Si", "Si", "Si", "Si", "Ni", "Ni", "Ni", "Ni"], "cartesian_positions_angstrom": [[13.563, 7.629, -15.113], [6.569, 3.646, -15.025], [9.514, 7.23, -14.942], [2.714, 3.291, -14.853], [3.03, 0.836, -14.966], [9.983, 4.81, -14.748], [7.306, 1.353, -14.748], [4.931, 5.353, -14.362], [10.019, 1.671, -14.075], [7.724, 5.637, -14.026], [5.097, 1.389, -13.737], [6.147, 7.257, -13.709], [8.509, 3.382, -13.63], [11.978, 5.343, -13.488], [2.824, 1.921, -12.941], [8.383, 0.732, -12.827], [10.964, 7.725, -12.78], [8.209, 7.772, -12.766], [4.375, 3.469, -12.739], [9.546, 5.86, -12.681], [6.286, 4.702, -12.609], [10.658, 3.622, -12.613], [6.796, 2.41, -12.54], [4.185, 6.536, -12.231], [1.302, 0.617, -11.912], [10.782, 7.984, -10.484], [4.64, 2.727, -10.487], [7.746, 7.968, -10.465], [10.749, 2.726, -10.443], [7.616, 2.648, -10.408], [3.085, 5.343, -10.418], [9.26, 5.325, -10.389], [6.206, 5.302, -10.339], [13.783, 7.971, -10.265], [4.635, 0.923, -9.845], [9.181, 3.541, -9.798], [1.55, 0.905, -9.812], [3.08, 3.569, -9.79], [10.788, 6.22, -9.762], [7.722, 6.222, -9.756], [4.638, 6.188, -9.747], [7.661, 0.882, -9.718], [6.138, 3.554, -9.682], [4.622, 0.902, -7.921], [9.214, 3.55, -7.887], [1.542, 0.893, -7.897], [10.774, 6.218, -7.874], [3.077, 3.559, -7.888], [7.703, 6.222, -7.869], [7.676, 0.89, -7.846], [6.146, 3.551, -7.832], [4.613, 6.204, -7.839], [3.078, 1.778, -7.281], [9.237, 7.12, -7.267], [6.156, 7.111, -7.264], [10.758, 4.437, -7.265], [9.231, 1.776, -7.262], [12.307, 7.102, -7.238], [7.691, 4.446, -7.24], [4.604, 4.438, -7.229], [6.142, 1.773, -7.233], [6.146, 1.775, -5.346], [7.692, 4.444, -5.349], [9.23, 7.112, -5.362], [9.23, 1.778, -5.357], [10.762, 4.44, -5.361], [12.303, 7.104, -5.345], [3.077, 1.777, -5.367], [4.61, 4.44, -5.341], [6.155, 7.108, -5.357], [7.691, 0.89, -4.722], [9.228, 3.552, -4.722], [10.763, 6.216, -4.724], [1.54, 0.891, -4.727], [3.071, 3.551, -4.724], [4.617, 6.219, -4.719], [4.61, 0.89, -4.721], [6.152, 3.554, -4.718], [7.692, 6.221, -4.725], [7.69, 0.888, -2.832], [9.227, 3.552, -2.832], [10.765, 6.215, -2.832], [1.538, 0.888, -2.832], [3.076, 3.552, -2.832], [4.614, 6.215, -2.832], [4.614, 0.888, -2.832], [6.152, 3.552, -2.832], [7.69, 6.215, -2.832], [0.0, 0.0, -2.209], [1.538, 2.664, -2.209], [3.076, 5.327, -2.209], [3.076, 0.0, -2.209], [4.614, 2.664, -2.209], [6.152, 5.327, -2.209], [6.152, 0.0, -2.209], [7.69, 2.664, -2.209], [9.227, 5.327, -2.209], [0.0, 0.0, -0.315], [1.538, 2.664, -0.315], [3.076, 5.327, -0.315], [3.076, 0.0, -0.315], [4.614, 2.664, -0.315], [6.152, 5.327, -0.315], [6.152, 0.0, -0.315], [7.69, 2.664, -0.315], [9.227, 5.327, -0.315], [7.69, 0.888, 0.315], [9.227, 3.552, 0.315], [10.765, 6.215, 0.315], [1.538, 0.888, 0.315], [3.076, 3.552, 0.315], [4.614, 6.215, 0.315], [4.614, 0.888, 0.315], [6.152, 3.552, 0.315], [7.69, 6.215, 0.315], [7.69, 0.888, 2.203], [9.227, 3.552, 2.203], [10.765, 6.215, 2.203], [1.538, 0.888, 2.203], [3.076, 3.552, 2.203], [4.614, 6.215, 2.203], [4.614, 0.888, 2.203], [6.152, 3.552, 2.203], [7.69, 6.215, 2.203], [6.152, 1.776, 2.826], [7.69, 4.44, 2.826], [9.227, 7.103, 2.826], [9.227, 1.776, 2.826], [10.765, 4.44, 2.826], [12.303, 7.103, 2.826], [3.076, 1.776, 2.826], [4.614, 4.44, 2.826], [6.152, 7.103, 2.826], [6.159, 1.78, 4.71], [7.685, 4.442, 4.712], [9.23, 7.1, 4.725], [9.233, 1.772, 4.7], [10.773, 4.446, 4.722], [12.302, 7.094, 4.733], [3.075, 1.785, 4.717], [4.609, 4.44, 4.734], [6.142, 7.093, 4.724], [7.699, 0.886, 5.332], [9.229, 3.552, 5.305], [10.765, 6.212, 5.393], [1.541, 0.877, 5.332], [3.077, 3.56, 5.389], [4.605, 6.205, 5.404], [4.618, 0.897, 5.325], [6.149, 3.553, 5.363], [7.683, 6.215, 5.36], [9.228, 3.547, 7.161], [4.629, 0.909, 7.191], [7.704, 0.888, 7.207], [1.548, 0.869, 7.205], [7.683, 6.218, 7.246], [6.149, 3.545, 7.255], [3.071, 3.56, 7.302], [10.751, 6.216, 7.311], [4.591, 6.197, 7.327], [7.705, 2.664, 7.797], [10.75, 2.641, 7.789], [6.169, 0.036, 7.83], [9.195, 5.294, 7.847], [3.105, 0.018, 7.837], [0.008, -0.001, 7.868], [6.157, 5.312, 7.91], [4.614, 2.663, 7.895], [12.271, 5.327, 8.012], [10.461, 2.405, 9.613], [8.065, 2.711, 9.643], [5.993, 0.305, 9.694], [3.42, 0.222, 9.7], [8.929, 5.035, 9.715], [9.24, 0.257, 9.751], [6.249, 5.297, 9.804], [4.66, 2.378, 9.8], [12.141, 5.402, 9.995], [10.174, 6.448, 10.828], [4.71, 6.352, 11.013], [7.664, 6.549, 11.022], [2.798, 1.92, 11.07], [6.593, 2.154, 11.087], [10.568, 4.037, 11.112], [5.018, 4.016, 11.289], [7.594, 0.017, 11.303], [7.973, 4.191, 11.827], [1.006, 0.36, 11.954], [11.842, 5.757, 12.395], [4.725, 1.872, 12.562], [8.577, 1.947, 12.392], [3.12, 3.581, 12.639], [10.016, 7.705, 12.615], [6.316, 5.805, 12.613], [2.904, 0.707, 13.235], [6.242, 3.333, 13.316], [9.872, 4.829, 13.21], [13.154, 7.312, 13.355], [10.565, 2.44, 13.4], [8.316, 6.439, 13.538], [6.865, 1.106, 13.63], [4.552, 5.033, 13.689], [8.369, 3.314, 14.24], [6.037, 7.263, 14.338], [10.957, 6.757, 14.495], [3.98, 2.766, 14.662], [11.537, 4.433, 14.748], [4.658, 0.463, 14.78], [9.023, 1.022, 14.852], [6.702, 4.983, 14.9], [3.954, 6.612, 15.634], [6.281, 2.602, 15.623], [9.284, 5.222, 15.559], [2.355, 1.202, 15.558], [10.078, 2.908, 15.796], [7.781, 6.907, 15.846], [4.628, 4.469, 15.959], [6.954, 0.456, 15.908], [11.316, 5.656, 16.696], [4.405, 1.648, 16.73], [7.623, 4.099, 16.763], [0.682, 0.14, 16.767], [2.858, 3.312, 16.947], [9.804, 7.341, 16.949], [8.329, 1.969, 17.083], [5.999, 5.994, 17.083], [9.819, 4.091, 17.746], [2.884, 0.103, 17.788], [12.454, 7.593, 17.858], [5.544, 3.596, 17.854], [3.835, 5.277, 18.14], [6.179, 1.308, 18.15], [1.281, 1.837, 18.222], [8.221, 5.824, 18.148], [5.398, 7.489, 19.084], [7.74, 3.448, 19.064], [10.748, 6.083, 18.949], [3.879, 2.069, 18.969], [2.323, 3.755, 19.23], [9.266, 7.8, 19.234], [6.142, 5.255, 19.308], [8.446, 1.263, 19.393], [12.748, 6.512, 20.024], [5.9, 2.513, 20.071], [9.088, 4.987, 20.109], [2.197, 1.089, 20.169], [4.296, 4.122, 20.324], [6.601, 0.195, 20.351], [9.792, 2.872, 20.448], [7.466, 6.89, 20.294]]}, "structure_relaxed_in_r2scan": {"lattice_angstrom": [[9.227, 0.0, 0.0], [4.614, 7.991, 0.0], [-2.355, -2.663, 36.263]], "species": ["Ni", "Ni", "Ni", "Ni", "Ni", "Ni", "Ni", "Ni", "Ni", "Ni", "Si", "Si", "Si", "Si", "Si", "Si", "Ni", "Ni", "Ni", "Si", "Si", "Ni", "Ni", "Ni", "Ni", "Si", "Si", "Si", "Si", "Si", "Si", "Si", "Si", "Si", "C", "C", "C", "C", "C", "C", "C", "C", "C", "Si", "Si", "Si", "Si", "Si", "Si", "Si", "Si", "Si", "C", "C", "C", "C", "C", "C", "C", "C", "C", "Si", "Si", "Si", "Si", "Si", "Si", "Si", "Si", "Si", "C", "C", "C", "C", "C", "C", "C", "C", "C", "Si", "Si", "Si", "Si", "Si", "Si", "Si", "Si", "Si", "C", "C", "C", "C", "C", "C", "C", "C", "C", "Si", "Si", "Si", "Si", "Si", "Si", "Si", "Si", "Si", "C", "C", "C", "C", "C", "C", "C", "C", "C", "Si", "Si", "Si", "Si", "Si", "Si", "Si", "Si", "Si", "C", "C", "C", "C", "C", "C", "C", "C", "C", "Si", "Si", "Si", "Si", "Si", "Si", "Si", "Si", "Si", "C", "C", "C", "C", "C", "C", "C", "C", "C", "Si", "Si", "Si", "Si", "Si", "Si", "Si", "Si", "Si", "C", "C", "C", "C", "C", "C", "C", "C", "C", "Si", "Si", "Si", "Si", "Si", "Si", "Si", "Si", "Si", "Ni", "Ni", "Ni", "Ni", "Ni", "Ni", "Ni", "Ni", "Ni", "Ni", "Ni", "Ni", "Si", "Si", "Si", "Si", "Si", "Si", "Si", "Si", "Ni", "Ni", "Ni", "Ni", "Ni", "Ni", "Ni", "Ni", "Ni", "Ni", "Ni", "Ni", "Ni", "Ni", "Ni", "Ni", "Si", "Si", "Si", "Si", "Si", "Si", "Si", "Si", "Ni", "Ni", "Ni", "Ni", "Ni", "Ni", "Ni", "Ni", "Ni", "Ni", "Ni", "Ni", "Ni", "Ni", "Ni", "Ni", "Si", "Si", "Si", "Si", "Si", "Si", "Si", "Si", "Ni", "Ni", "Ni", "Ni"], "cartesian_positions_angstrom": [[13.533, 7.593, -15.08], [6.576, 3.626, -15.029], [9.482, 7.213, -14.954], [2.674, 3.25, -14.9], [3.005, 0.812, -14.969], [9.961, 4.805, -14.747], [7.282, 1.331, -14.748], [4.93, 5.316, -14.419], [9.993, 1.631, -14.097], [7.713, 5.626, -14.026], [5.086, 1.372, -13.766], [6.133, 7.246, -13.673], [8.493, 3.358, -13.637], [11.97, 5.261, -13.519], [2.837, 1.895, -12.962], [8.35, 0.745, -12.809], [10.923, 7.734, -12.761], [8.192, 7.75, -12.748], [4.345, 3.476, -12.73], [9.558, 5.846, -12.702], [6.248, 4.712, -12.605], [10.647, 3.555, -12.651], [6.754, 2.417, -12.537], [4.109, 6.558, -12.382], [1.282, 0.69, -11.88], [10.778, 7.983, -10.483], [4.643, 2.732, -10.483], [7.749, 7.974, -10.458], [10.752, 2.731, -10.43], [7.613, 2.64, -10.413], [3.118, 5.366, -10.425], [9.269, 5.326, -10.398], [6.209, 5.304, -10.331], [13.777, 7.951, -10.275], [4.638, 0.93, -9.838], [9.182, 3.541, -9.8], [1.553, 0.906, -9.806], [3.082, 3.582, -9.79], [10.798, 6.218, -9.768], [7.731, 6.225, -9.761], [4.656, 6.187, -9.706], [7.663, 0.875, -9.715], [6.142, 3.559, -9.674], [4.628, 0.907, -7.92], [9.212, 3.548, -7.889], [1.54, 0.895, -7.897], [10.781, 6.218, -7.881], [3.078, 3.564, -7.888], [7.708, 6.223, -7.873], [7.678, 0.885, -7.847], [6.149, 3.553, -7.83], [4.624, 6.203, -7.823], [3.08, 1.78, -7.278], [9.242, 7.121, -7.266], [6.166, 7.114, -7.252], [10.758, 4.438, -7.262], [9.23, 1.776, -7.256], [12.312, 7.099, -7.23], [7.695, 4.449, -7.236], [4.608, 4.436, -7.217], [6.149, 1.776, -7.227], [6.15, 1.774, -5.344], [7.695, 4.444, -5.348], [9.234, 7.112, -5.363], [9.231, 1.778, -5.356], [10.764, 4.44, -5.361], [12.305, 7.102, -5.343], [3.078, 1.778, -5.367], [4.611, 4.438, -5.337], [6.159, 7.11, -5.352], [7.692, 0.889, -4.718], [9.23, 3.552, -4.72], [10.765, 6.215, -4.722], [1.542, 0.892, -4.724], [3.072, 3.55, -4.72], [4.619, 6.218, -4.716], [4.611, 0.891, -4.72], [6.154, 3.553, -4.715], [7.696, 6.221, -4.723], [7.69, 0.888, -2.832], [9.227, 3.552, -2.832], [10.765, 6.215, -2.832], [1.538, 0.888, -2.832], [3.076, 3.552, -2.832], [4.614, 6.215, -2.832], [4.614, 0.888, -2.832], [6.152, 3.552, -2.832], [7.69, 6.215, -2.832], [0.0, 0.0, -2.209], [1.538, 2.664, -2.209], [3.076, 5.327, -2.209], [3.076, 0.0, -2.209], [4.614, 2.664, -2.209], [6.152, 5.327, -2.209], [6.152, 0.0, -2.209], [7.69, 2.664, -2.209], [9.227, 5.327, -2.209], [0.0, 0.0, -0.315], [1.538, 2.664, -0.315], [3.076, 5.327, -0.315], [3.076, 0.0, -0.315], [4.614, 2.664, -0.315], [6.152, 5.327, -0.315], [6.152, 0.0, -0.315], [7.69, 2.664, -0.315], [9.227, 5.327, -0.315], [7.69, 0.888, 0.315], [9.227, 3.552, 0.315], [10.765, 6.215, 0.315], [1.538, 0.888, 0.315], [3.076, 3.552, 0.315], [4.614, 6.215, 0.315], [4.614, 0.888, 0.315], [6.152, 3.552, 0.315], [7.69, 6.215, 0.315], [7.69, 0.888, 2.203], [9.227, 3.552, 2.203], [10.765, 6.215, 2.203], [1.538, 0.888, 2.203], [3.076, 3.552, 2.203], [4.614, 6.215, 2.203], [4.614, 0.888, 2.203], [6.152, 3.552, 2.203], [7.69, 6.215, 2.203], [6.152, 1.776, 2.826], [7.69, 4.44, 2.826], [9.227, 7.103, 2.826], [9.227, 1.776, 2.826], [10.765, 4.44, 2.826], [12.303, 7.103, 2.826], [3.076, 1.776, 2.826], [4.614, 4.44, 2.826], [6.152, 7.103, 2.826], [6.162, 1.782, 4.716], [7.684, 4.44, 4.715], [9.232, 7.101, 4.725], [9.235, 1.77, 4.702], [10.778, 4.445, 4.724], [12.307, 7.094, 4.736], [3.079, 1.786, 4.719], [4.613, 4.439, 4.739], [6.145, 7.092, 4.723], [7.704, 0.887, 5.342], [9.231, 3.552, 5.304], [10.768, 6.212, 5.388], [1.542, 0.876, 5.325], [3.081, 3.56, 5.391], [4.611, 6.206, 5.406], [4.621, 0.897, 5.321], [6.152, 3.553, 5.375], [7.685, 6.214, 5.353], [9.231, 3.544, 7.156], [4.63, 0.91, 7.185], [7.713, 0.885, 7.22], [1.556, 0.87, 7.193], [7.683, 6.215, 7.238], [6.15, 3.545, 7.28], [3.077, 3.557, 7.313], [10.763, 6.216, 7.304], [4.602, 6.197, 7.336], [7.716, 2.668, 7.818], [10.749, 2.636, 7.779], [6.167, 0.033, 7.821], [9.196, 5.292, 7.839], [3.108, 0.015, 7.821], [0.026, 0.001, 7.884], [6.17, 5.316, 7.927], [4.616, 2.653, 7.91], [12.279, 5.33, 8.016], [10.476, 2.409, 9.598], [8.081, 2.63, 9.662], [5.985, 0.275, 9.675], [3.411, 0.216, 9.67], [8.999, 5.121, 9.699], [9.283, 0.22, 9.775], [6.29, 5.337, 9.825], [4.644, 2.326, 9.824], [12.156, 5.443, 9.984], [10.248, 6.442, 10.854], [4.711, 6.298, 11.051], [7.763, 6.562, 11.046], [2.744, 1.867, 11.074], [6.571, 2.043, 11.058], [10.61, 4.048, 11.075], [5.143, 3.998, 11.277], [7.633, -0.037, 11.274], [7.938, 4.084, 11.528], [0.956, 0.337, 11.979], [11.837, 5.742, 12.461], [4.698, 1.886, 12.558], [8.553, 1.912, 12.391], [3.161, 3.601, 12.563], [9.953, 7.74, 12.579], [6.397, 5.758, 12.601], [2.877, 0.734, 13.232], [6.26, 3.308, 13.287], [9.834, 4.858, 13.143], [13.147, 7.298, 13.356], [10.56, 2.483, 13.33], [8.327, 6.477, 13.558], [6.854, 1.065, 13.592], [4.588, 5.034, 13.646], [8.385, 3.354, 14.15], [6.051, 7.265, 14.321], [10.912, 6.768, 14.492], [3.978, 2.798, 14.633], [11.515, 4.447, 14.708], [4.646, 0.497, 14.793], [9.007, 1.04, 14.838], [6.703, 4.977, 14.904], [3.923, 6.623, 15.599], [6.274, 2.604, 15.579], [9.267, 5.208, 15.547], [2.335, 1.224, 15.529], [10.075, 2.916, 15.752], [7.79, 6.904, 15.828], [4.604, 4.505, 15.92], [6.922, 0.478, 15.876], [11.277, 5.66, 16.678], [4.375, 1.684, 16.708], [7.618, 4.069, 16.754], [0.672, 0.126, 16.742], [2.84, 3.336, 16.921], [9.797, 7.35, 16.957], [8.331, 1.953, 17.076], [5.989, 6.008, 17.068], [9.802, 4.077, 17.718], [2.886, 0.11, 17.748], [12.416, 7.597, 17.816], [5.532, 3.616, 17.794], [3.8, 5.28, 18.126], [6.151, 1.328, 18.141], [1.282, 1.825, 18.199], [8.201, 5.809, 18.139], [5.364, 7.492, 19.048], [7.696, 3.448, 19.051], [10.723, 6.059, 18.949], [3.861, 2.072, 18.944], [2.303, 3.74, 19.225], [9.248, 7.788, 19.225], [6.086, 5.261, 19.281], [8.408, 1.276, 19.353], [12.702, 6.532, 19.998], [5.841, 2.542, 20.054], [9.053, 4.964, 20.117], [2.173, 1.062, 20.15], [4.248, 4.142, 20.32], [6.567, 0.212, 20.334], [9.76, 2.851, 20.406], [7.434, 6.873, 20.254]]}}], "notes_on_the_results": {"notes": ["the search could add or remove atoms at the chemical potentials given, as if from a reservoir, and the interface energy includes what that gained; had the two crystals been their only source, with pure elements left over, the same cells would give 2.24 J/m², or less if those elements reacted in turn"]}, "run_times": ["structure search with the learned potential PET-MAD (250 atoms): 1,771 s on 16 vCPUs (AMD EPYC).", "r²SCAN relaxation in our DFT code (250 atoms): 415 s on 16 vCPUs (AMD EPYC).", "r²SCAN single point in our DFT code (250 atoms): 6,073 s on 16 vCPUs (Intel Xeon)."]}